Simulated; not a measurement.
{"material": "amorphous Ge₂₃Sb₂₂Se₅₅", "family": "infrared chalcogenide glasses", "design": {"base": "Se", "second": "Sb", "second_percent": 22, "third": "Ge", "third_percent": 23, "fourth": null, "fourth_percent": 0}, "nominal_atomic_percent": {"Ge": 23.0, "Sb": 22.0, "Se": 55.0}, "method": "One cell of this glass, which learned potentials quenched from the melt and DFT then relaxed. One cell's values scatter about the glass's. The melts were cooled under a load, which was chosen to bring six trial glasses near their measured densities. So fast a quench leaves more disorder than a real glass has, and the composition may really crystallise or unmix. The cells were relaxed in r²SCAN+rVV10 at one k-point, without spin, first by VASP and then more tightly by our DFT code, which moved this cell's atoms by up to 0.09 Å. The density, the neighbours, the spectrum and HSE06's levels are our DFT code's, of the cells as it left them. The moduli, the formation energy and any dielectric constant are VASP's, of the cells as VASP had left them. A cell counts as relaxed if no force is over 0.15 eV/Å. A learned potential proposes how the ions follow a strain or a field, and directions in which it slides are pinned. That can leave one cell's modulus a fifth too high. The moduli are Voigt's averages, an upper bound. Neighbours are counted within 0.4 Å of the sum of their covalent radii but not across four-membered rings, and their means are over the atoms. The mean bond length averages each kind of bond's median. The formation energy is from the elements' crystals and molecules, whose runs had their own cutoff and k-meshes, with no correction. The electrons' responses are plain r²SCAN's. The spectrum is our DFT code's, of independent electrons on a 2×2×2 mesh, with the empty bands raised by HSE06's shift. Tauc's line is fitted where α is 100,000 to 400,000 per cm. The index is at 1550 nm, from that spectrum alone. The index leaves out the defects' absorption, below the Tauc gap or under 0.25 eV in r²SCAN. From that cut up to the foot of the range of Tauc's fit, or to 0.2 eV above the cut if that is higher, ε₂ is capped by a curve of Tauc's form, (1 − cut/E)², which is scaled to meet the spectrum there, so that ε₂ falls to zero with no step. That shape is a choice. The cut, and the share of ε₂ that the cap keeps, are the whole glass's. A nearly gapless cell's index can be a fifth from the others'. In plain r²SCAN this cell's gap is 0.27 eV at Γ, but 0.16 eV on the spectrum's mesh, so a gap at Γ overstates its band gap.", "check_against_measurements": {"summary": "Against measurements on chalcogenide films and glasses, this method's mean error, and its root-mean-square error in a change, were: density 3% low and 4% (32 cases, and 1 with no value); Young's modulus 14% low and 20% (32 cases); index 7% high and 11% (18 cases); dielectric constant κ 4% high and 24% (8 cases, and 2 with no value); Tauc gap 22% low and 29% (27 cases). Over amorphous materials of all sorts, they were 1% high and 2% for 50 bond lengths, and 1% high and 13% for 53 coordination numbers. Between like materials the Tauc gap did no better than predicting no change. There were too few cases to judge dielectric constant κ. No formation energy or thermal conductivity was compared. The check didn't have the cap on the spectrum, or our DFT code's relaxation, spectra and levels, so the errors with those are untested.", "properties": {"density": {"bar": "met", "least_change_taken_as_resolved": "10%"}, "Young's modulus": {"bar": "missed, with an error in a change of 20%, against a bar of 13% and 44% for predicting no change", "least_change_taken_as_resolved": "22%"}, "refractive index": {"bar": "missed, with an error in a change of 11%, against a bar of 3.5% and 22% for predicting no change", "least_change_taken_as_resolved": "13%"}, "mean bond length": {"bar": "missed, with an error in a change of 2.7% among films, against a bar of 2% and 22% for predicting no change", "least_change_taken_as_resolved": "4%"}, "mean coordination number": {"bar": "missed, with an error in a change of 13% (15% among films), against a bar of 10% and 69% for predicting no change", "least_change_taken_as_resolved": "17%"}}, "failed": {"Tauc gap, between like materials": "an error in a change of 29%, against a bar of 9% and 24% for predicting no change"}}, "atoms_in_the_cell": {"Ge": 23, "Sb": 22, "Se": 55}, "density_g_per_cm3": 5.009, "youngs_modulus_gpa": null, "mean_coordination": 2.78, "mean_bond_length_angstrom": 2.541, "formation_energy_ev_per_atom": -0.148, "refractive_index": 3.332, "tauc_gap_ev": 1.089, "bulk_modulus_gpa": null, "shear_modulus_gpa": null, "hse06_gap_between_levels_at_gamma_ev": 0.383, "failures": ["It gave no response to a field. As VASP had left it, its ε∞ was very uneven or far too large, as a level in the gap can make it, and is left out."], "structure_from_the_learned_potential": {"cubic_cell_side_angstrom": 14.247, "positions_angstrom": {"Ge": [[1.106, 11.444, 14.095], [9.635, 12.925, 7.328], [2.056, 10.368, 6.326], [7.544, 12.887, 11.121], [3.834, 2.491, 9.062], [4.21, 13.436, 10.812], [5.396, 9.959, 9.853], [8.901, 1.067, 4.957], [4.244, 12.053, 12.935], [6.724, 2.491, 0.544], [8.486, 3.023, 11.203], [11.523, 3.791, 12.081], [12.558, 7.033, 1.959], [8.152, 7.866, 8.023], [12.114, 10.289, 0.375], [1.879, 7.12, 5.022], [5.585, 4.696, 7.545], [5.652, 0.853, 3.606], [3.497, 8.659, 0.189], [0.521, 9.259, 9.555], [0.421, 10.6, 11.82], [6.757, 7.569, 2.106], [11.911, 1.95, 8.825]], "Sb": [[4.532, 7.294, 5.46], [13.972, 0.501, 2.848], [11.109, 10.046, 9.426], [7.456, 13.999, 13.537], [6.469, 11.362, 14.236], [1.808, 3.891, 4.838], [8.018, 11.408, 4.435], [9.971, 7.993, 4.842], [9.506, 4.105, 7.691], [1.18, 4.426, 12.133], [0.381, 14.071, 10.304], [10.281, 13.237, 13.232], [7.795, 5.529, 13.914], [11.814, 7.871, 11.218], [12.085, 12.868, 4.087], [3.204, 13.816, 6.97], [3.249, 12.238, 3.429], [10.502, 4.339, 2.043], [13.333, 3.768, 1.691], [9.731, 12.724, 2.401], [5.281, 7.412, 10.825], [3.75, 4.818, 0.639]], "Se": [[12.091, 9.407, 2.559], [12.06, 3.788, 7.344], [13.467, 8.828, 13.16], [7.181, 5.207, 2.214], [9.954, 2.352, 13.156], [2.516, 6.498, 13.245], [7.919, 6.747, 5.866], [0.685, 9.18, 4.813], [13.28, 12.351, 0.685], [9.962, 5.013, 10.826], [5.604, 4.003, 13.07], [7.303, 6.373, 9.684], [7.229, 10.549, 11.669], [12.991, 14.173, 8.204], [1.002, 12.516, 6.344], [6.093, 13.407, 9.324], [10.095, 10.556, 13.435], [5.778, 2.217, 7.776], [4.67, 1.874, 1.586], [10.528, 7.735, 8.198], [1.695, 9.789, 1.411], [6.601, 7.838, 13.936], [8.845, 0.899, 2.601], [10.528, 6.414, 0.477], [5.676, 12.691, 2.621], [13.252, 10.235, 8.03], [13.041, 2.426, 10.861], [3.724, 1.485, 11.254], [4.674, 8.223, 2.998], [1.912, 1.692, 7.829], [2.572, 13.309, 14.128], [7.491, 13.664, 5.991], [11.406, 5.882, 4.021], [2.032, 3.019, 14.15], [3.648, 4.827, 9.196], [12.787, 1.397, 0.722], [9.832, 13.221, 10.632], [13.133, 5.14, 13.244], [8.687, 8.899, 2.689], [9.464, 1.78, 9.019], [2.543, 9.018, 8.264], [7.131, 9.96, 8.05], [11.04, 0.364, 5.795], [4.229, 10.936, 5.514], [10.096, 10.913, 5.98], [3.397, 9.908, 12.251], [13.348, 2.656, 4.189], [3.202, 0.494, 4.418], [0.865, 5.588, 6.551], [2.382, 12.397, 9.635], [8.442, 3.323, 5.378], [4.52, 4.717, 5.123], [1.494, 5.798, 3.026], [12.996, 12.226, 11.257], [13.969, 7.059, 10.006]]}}, "structure_relaxed_by_dft": {"cubic_cell_side_angstrom": 14.23, "positions_angstrom": {"Ge": [[1.065, 11.473, 14.153], [9.692, 12.818, 7.268], [1.996, 10.448, 6.193], [7.453, 12.841, 11.104], [3.643, 2.506, 8.955], [4.027, 13.501, 10.755], [5.273, 10.039, 9.738], [8.932, 1.023, 4.907], [4.139, 12.184, 12.889], [6.655, 2.582, 0.448], [8.654, 2.973, 11.256], [11.938, 3.666, 11.87], [12.504, 7.009, 1.995], [8.121, 7.859, 8.161], [12.082, 10.179, 0.365], [1.79, 7.169, 5.066], [5.613, 4.586, 7.57], [5.628, 0.795, 3.543], [3.85, 8.929, 0.236], [0.494, 9.184, 9.433], [0.629, 10.442, 11.832], [6.822, 7.474, 2.177], [11.736, 1.928, 9.235]], "Sb": [[4.46, 7.379, 5.484], [13.996, 0.434, 2.874], [11.22, 10.061, 9.541], [7.478, 13.942, 13.505], [6.37, 11.372, 14.171], [1.727, 3.899, 5.016], [7.954, 11.311, 4.406], [9.96, 7.885, 5.008], [9.418, 3.985, 7.699], [1.225, 4.693, 12.071], [0.144, 13.897, 10.428], [10.31, 13.093, 13.103], [7.841, 5.466, 13.865], [11.903, 7.804, 11.259], [12.035, 12.767, 4.012], [3.142, 13.988, 6.741], [3.02, 12.251, 3.166], [10.667, 4.258, 2.002], [13.546, 3.782, 1.617], [9.68, 12.605, 2.372], [5.066, 7.493, 10.716], [3.761, 5.023, 0.835]], "Se": [[11.978, 9.366, 2.585], [11.867, 3.452, 7.295], [13.569, 8.74, 13.229], [7.323, 5.135, 2.212], [10.404, 2.174, 12.917], [2.527, 6.949, 13.828], [7.823, 6.764, 5.965], [0.553, 9.187, 4.795], [13.187, 12.255, 0.813], [10.247, 4.841, 10.7], [5.497, 4.222, 13.118], [7.287, 6.499, 9.948], [7.116, 10.5, 11.637], [12.842, 14.097, 8.358], [0.941, 12.579, 6.218], [5.981, 13.482, 9.36], [10.033, 10.422, 13.405], [5.534, 2.093, 7.623], [4.666, 1.892, 1.532], [10.484, 7.719, 8.268], [2.012, 10.019, 1.639], [6.696, 7.819, 14.018], [8.889, 0.812, 2.552], [10.519, 6.358, 0.476], [5.546, 12.614, 2.522], [13.141, 10.068, 7.872], [13.884, 2.907, 10.772], [3.555, 1.561, 11.18], [4.686, 8.077, 2.95], [1.715, 1.715, 7.732], [2.471, 13.427, 14.138], [7.536, 13.58, 5.96], [11.461, 5.811, 4.017], [2.134, 3.255, 14.063], [3.645, 4.844, 9.18], [13.115, 1.406, 0.625], [9.736, 13.13, 10.559], [13.195, 5.207, 13.305], [8.733, 8.78, 2.778], [9.126, 1.706, 8.974], [2.577, 9.104, 8.111], [7.07, 9.955, 8.051], [11.07, 0.275, 5.756], [4.091, 10.933, 5.212], [10.08, 10.753, 5.866], [3.35, 9.977, 12.197], [13.4, 2.603, 4.178], [3.207, 0.75, 4.318], [0.758, 5.687, 6.616], [2.213, 12.387, 9.609], [8.34, 3.228, 5.345], [4.515, 4.818, 5.222], [1.485, 5.763, 3.126], [12.902, 11.912, 11.356], [13.89, 6.919, 9.902]]}}, "structure_as_vasp_had_left_it": {"cubic_cell_side_angstrom": 14.233, "positions_angstrom": {"Ge": [[1.067, 11.481, 14.154], [9.742, 12.861, 7.278], [2.02, 10.423, 6.196], [7.463, 12.842, 11.101], [3.622, 2.504, 8.96], [4.04, 13.483, 10.741], [5.271, 10.036, 9.732], [8.951, 1.052, 4.903], [4.142, 12.16, 12.877], [6.664, 2.587, 0.438], [8.64, 2.989, 11.24], [11.935, 3.662, 11.883], [12.498, 7.041, 1.996], [8.132, 7.862, 8.176], [12.073, 10.2, 0.362], [1.795, 7.135, 5.081], [5.624, 4.571, 7.575], [5.674, 0.821, 3.547], [3.783, 8.907, 0.25], [0.522, 9.167, 9.463], [0.607, 10.427, 11.866], [6.784, 7.49, 2.166], [11.735, 1.901, 9.237]], "Sb": [[4.466, 7.359, 5.498], [14.006, 0.437, 2.852], [11.236, 10.079, 9.536], [7.465, 13.951, 13.504], [6.381, 11.362, 14.166], [1.72, 3.859, 5.024], [7.957, 11.347, 4.435], [9.936, 7.911, 5.006], [9.447, 4.007, 7.7], [1.23, 4.684, 12.075], [0.163, 13.891, 10.387], [10.307, 13.119, 13.109], [7.826, 5.493, 13.849], [11.88, 7.803, 11.251], [12.046, 12.778, 4.003], [3.148, 13.971, 6.779], [3.065, 12.294, 3.234], [10.661, 4.281, 2.01], [13.55, 3.798, 1.618], [9.675, 12.617, 2.37], [5.04, 7.48, 10.679], [3.754, 5.001, 0.841]], "Se": [[11.951, 9.4, 2.586], [11.897, 3.445, 7.31], [13.545, 8.728, 13.243], [7.316, 5.153, 2.198], [10.377, 2.185, 12.922], [2.473, 6.91, 13.845], [7.813, 6.767, 5.98], [0.579, 9.163, 4.786], [13.19, 12.28, 0.785], [10.258, 4.842, 10.692], [5.491, 4.217, 13.109], [7.319, 6.523, 9.982], [7.126, 10.502, 11.643], [12.839, 14.068, 8.327], [0.96, 12.559, 6.174], [6.002, 13.492, 9.351], [10.026, 10.44, 13.399], [5.504, 2.072, 7.607], [4.675, 1.887, 1.532], [10.502, 7.73, 8.256], [1.941, 10.009, 1.624], [6.631, 7.828, 14.008], [8.889, 0.83, 2.545], [10.514, 6.377, 0.47], [5.594, 12.638, 2.547], [13.189, 10.065, 7.894], [13.88, 2.879, 10.794], [3.545, 1.536, 11.18], [4.643, 8.064, 2.954], [1.69, 1.692, 7.739], [2.478, 13.424, 14.12], [7.558, 13.619, 5.976], [11.453, 5.843, 4.023], [2.125, 3.231, 14.069], [3.657, 4.845, 9.194], [13.088, 1.424, 0.622], [9.746, 13.147, 10.556], [13.193, 5.209, 13.306], [8.688, 8.801, 2.778], [9.117, 1.717, 8.957], [2.596, 9.07, 8.124], [7.087, 9.966, 8.061], [11.1, 0.311, 5.732], [4.137, 10.947, 5.256], [10.106, 10.781, 5.881], [3.337, 9.951, 12.191], [13.411, 2.605, 4.177], [3.228, 0.719, 4.329], [0.745, 5.652, 6.624], [2.236, 12.365, 9.576], [8.367, 3.262, 5.337], [4.526, 4.797, 5.228], [1.489, 5.73, 3.135], [12.914, 11.915, 11.349], [13.89, 6.912, 9.92]]}}, "notes_on_the_results": {"why_null": "Values of youngs_modulus_gpa, bulk_modulus_gpa and shear_modulus_gpa that aren't known to be sound are left out."}, "run_times": ["melt and quench on a learned NEP in LAMMPS, and an anneal on PET-MAD-S 1.6, 6 runs (100 atoms): 1,056 to 1,681 s each on 4 vCPUs (AMD EPYC).", "r²SCAN+rVV10 relaxation in our DFT code, 6 runs (100 atoms): 71 to 185 s each on 8 vCPUs (AMD EPYC).", "r²SCAN optical spectrum and HSE06 levels in our DFT code, 6 runs (100 atoms): 118 to 243 s each on 16 vCPUs (AMD EPYC, Intel Xeon)."]}